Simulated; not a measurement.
{"formula": "Ca3Y3ScS8", "space_group": "R-3m", "property": "electric field gradients and quadrupole couplings", "method": {"name": "r²SCAN", "program": "dft", "known_error": "In our tests on 74 crystals, 83 quadrupole couplings of various elements lay typically 10% from the measured ones, and within 25% four times in five, though small ones can be far off."}, "notes": ["The gradients are for atoms at rest. Vzz is the tensor's principal value of largest size. A coupling is the size of eQVzz/h, for the isotope's tabulated quadrupole moment Q (Stone, IAEA, INDC(NDS)-0833, 2021). A site's number counts its element's sites in the structure's order."], "caution": "Some of these results are doubtful; see the notes after them.", "structure": {"cell": {"a": 7.805, "c": 19.551}, "sites": [["Ca", "9d", 0.5, 0, 0.5], ["Y", "9e", 0.5, 0, 0], ["Sc", "3a", 0, 0, 0], ["S", "6c", 0, 0, 0.2516], ["S", "18h", 0.1601, 0.8399, 0.0774]], "relaxed_in": "r²SCAN", "starting_structure": "a calculated one from the Alexandria database"}, "values": {"sites": {"Ca": {"Vzz_1e21_V_per_m2": -0.59, "asymmetry": 0.02, "isotope": "43Ca", "quadrupole_coupling_size_MHz": 0.58, "highest_NQR_line_MHz": 0.124}, "Y": {"Vzz_1e21_V_per_m2": -1.43, "asymmetry": 0.59}, "Sc": {"Vzz_1e21_V_per_m2": -0.24, "asymmetry": 0.0, "Vzz_axis": "along c", "isotope": "45Sc", "quadrupole_coupling_size_MHz": 1.29, "highest_NQR_line_MHz": 0.276}, "S1": {"Vzz_1e21_V_per_m2": 0.16, "asymmetry": 0.0, "isotope": "33S", "quadrupole_coupling_size_MHz": 0.274, "highest_NQR_line_MHz": 0.137}, "S2": {"Vzz_1e21_V_per_m2": -0.33, "asymmetry": 0.65, "isotope": "33S", "quadrupole_coupling_size_MHz": 0.549, "highest_NQR_line_MHz": 0.293}}}, "ground_state": {"method": "r²SCAN", "program": "dft", "energy_above_hull_meV_per_atom": 16, "magnetic_order": "none"}, "notes_on_the_results": {"notes": ["At Sc, a coarser mesh of k-points changes the gradient by 17%.", "At Ca, Y, S1 and S2, a coarser mesh of k-points may change the gradient by up to a quarter, or by 0.04 × 10²¹ V/m² where it is small.", "The remaining notes are on the crystal's structure and ground state.", "The ground state's Fermi level lies about 0.9 eV above a gap of about 2.0 eV, with 2 electrons between them for every 15 atoms."]}, "run_times": {"this_property": ["r²SCAN single point with electric field gradients, 2 runs (15 atoms): 10 s (8×8×8 k-mesh) and 10 s (320 k-points) on 16 vCPUs (AMD EPYC)."]}}